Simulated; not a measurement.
{"formula": "YMgAu4", "space_group": "C2/m", "property": "surface energy and work function", "of": {"face": "(2 0 -1)", "terminations": ["MgAu2, with YAu2 at 2.24 Å beneath it as cut", "YAu2, with MgAu2 at 2.24 Å beneath it as cut"]}, "method": {"name": "r²SCAN on a slab", "program": "dft", "known_error": "In our r²SCAN tests, work functions were 0.2 eV too low on average and up to 0.7 (37 faces of 16 crystals), and five elements' mean surface energies within 21% of measurement; compounds' are untested."}, "notes": ["The surface stress is rough: in our test on one face of a metal, it went from 0.8 to 1.9 N/m with the mesh and the thickness.", "The cut breaks 15.4 Au–Au (2.88 to 3.32 Å), 11.6 Mg–Au (2.87 to 2.99 Å) and 11.6 Y–Au (3.00 Å) bonds per nm², for the two new faces together.", "The slab's two sides differ, so its energy and stress are their means, and any pair of numbers is in the order of the terminations.", "The slab is bare and stoichiometric. A learned potential (PET-OMat) chose its cut and starting positions, from which r²SCAN relaxed it, with its middle held. A reconstruction may have been missed, and no other thickness was tried.", "The values leave out spin–orbit coupling."], "values": {"mean_surface_energy_J_per_m2": 1.2, "work_function_eV": [4.23, 3.95], "mean_tensile_surface_stress_averaged_over_directions_N_per_m": 1.8, "outer_atoms_move_out_from_slab_middle_A": [{"Au": 0.01, "Mg": -0.12}, {"Au": 0.0, "Y": -0.01}]}, "structure": {"cell": {"a": 9.475, "b": 3.7, "c": 7.093, "beta": 110.63}, "sites": [["Y", "2a", 0, 0, 0], ["Mg", "2c", 0, 0, 0.5], ["Au", "4i", 0.3377, 0, 0.1887], ["Au", "4i", 0.3372, 0, 0.6566]], "relaxed_in": "r²SCAN", "starting_structure": "a calculated one from the Alexandria database", "slab": {"atoms": 18, "thickness_A": 13.5, "surface_cell": {"a": 3.7, "b": 7.25, "gamma": 75.2}}}, "ground_state": {"method": "r²SCAN", "program": "dft", "energy_above_hull_meV_per_atom": 29, "magnetic_order": "none"}, "run_times": {"this_property": ["The learned potential PET-OMat, first guess at the structure, which DFT may not use (6 atoms): 9 s on 4 vCPUs (AMD EPYC).", "The learned potential PET-OMat, screening and relaxations of candidate slabs, 3 runs (at most 112 atoms): from 35 s (1 face) to 4.1 min (15 faces) on 16 vCPUs (AMD EPYC), summing to 5.3 min.", "r²SCAN relaxation in a fixed cell, 4 runs (cell with vacuum): from 22 s (12 atoms, 100 k-points, 4 steps) to 68 s (30 atoms, 40 k-points, 4 steps) on 16 vCPUs, summing to 2.7 min.", "r²SCAN single point, 8 runs: from 26 s (6 atoms, 1,800 k-points) to 1.9 min (18 atoms, 120 k-points, cell with vacuum) on 16 vCPUs (Intel Xeon), summing to 9.3 min.", "Together these used 4.6 vCPU-hours.", "These runs were for 4 cuts of its faces together."]}}